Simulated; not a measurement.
{"formula": "C16H12CoN6S2", "space_group": "C2/c", "property": "relaxed structure and formation energy", "method": {"name": "r²SCAN+rVV10", "program": "dft", "known_error": "On molecular and organic crystals with hydrogen in our tests, none with a Hubbard U, it put 14 formation energies 0.1 eV per atom below their measured enthalpies, and made volumes 5% too small, on average. Its competing phases and elements may have used any of our builds. Put on one zero, their energies agreed within 0.13 meV per atom in nine of ten, but about one magnetic run in fifty ended in another state."}, "notes": ["DFT took every step of the relaxation. No distortion of lower symmetry was looked for, except any that an order of spins or orbitals brings, so the crystal may be unstable against one.", "The hull is built from a list of measured and predicted phases of these elements, in the same method. Most of those were relaxed by a learned potential and then loosely by DFT, which in a few left the potential's cell as it was.", "In our tests the cohesive energies of 22 transition metals missed by 0.4 eV per atom on average, and a compound carries its elements' errors in proportion.", "The formation energy leaves out zero-point energy, which matters with so much hydrogen, and in our tests those of compounds rich in N–H bonds lay 0.06 to 0.19 eV per atom below their measured enthalpies.", "An organic compound can lie far above the hull and still keep, since its bonds change only over high barriers.", "The groups are judged by their atoms' distances, and leave out bonds to metals.", "A label such as C1 counts that element's sites, in the structure's order.", "Our list of phases has no other structure of this formula, so none was compared.", "Without a U, the gap in r²SCAN+rVV10 of a compound with moments on an open d shell can be several times too narrow.", "r²SCAN+rVV10 can choose the wrong magnetic order, or give one to a crystal that really has none."], "caution": "Some of these results are doubtful; see the notes after them.", "values": {"formation_energy_eV_per_atom": 0.031, "energy_above_hull_meV_per_atom": 237, "cohesive_energy_eV_per_atom": 5.14, "band_gap_eV": 1.23, "gap_is_direct": true, "least_direct_gap_eV": 1.23, "density_g_per_cm3": 1.66, "volume_Å3_per_atom": 11.1, "magnetic_order": "ferromagnetic", "kind_of_order_is_decided_in_this_method": false, "net_moment_μB_per_formula_unit": 3.0, "covalent_groups_of_non_metals_per_formula_unit": {"CNS": 2, "C7H6N2": 2}, "dimensions_of_bonding": 1, "is_polar": false, "nearest_neighbours_Å": {"N–H": 1.02, "C–H": 1.08, "C–N": 1.16, "C–C": 1.38, "C–S": 1.62, "Co–N": 2.02}, "neighbours": {"Co": "6 N (2 at 2.02, 2 at 2.09 and 2 at 2.22 Å) [CoN₆ octahedron, angles 86 to 94°]", "C1": "1 N at 1.18 Å and 1 S at 1.62 Å (N–C–S 180°)", "C2": "1 N at 1.16 Å and 1 C at 1.41 Å (N–C–C 179°)", "C3": "2 C at 1.39 and 1.41 Å and 1 N at 1.41 Å", "C4": "3 C (1 at 1.40 and 2 at 1.41 Å)", "C5, C6, C7 and C8": "1 H at 1.08 Å and 2 C at 1.38 to 1.40 Å (C–C–C 120 to 121°)", "N1 and N2": "1 C at 1.16 to 1.18 Å and 1 Co at 2.02 to 2.09 Å (C–N–Co 171 to 174°)", "N3": "2 H at 1.02 Å (108° apart), 1 C at 1.41 Å and 1 Co at 2.22 Å (C–N–Co 121°)", "H1 and H2": "1 N at 1.02 Å, facing 1 S at 2.63 to 2.70 Å (N–H···S 131 to 165°)", "H3, H4, H5 and H6": "1 C at 1.08 Å", "S": "1 C at 1.62 Å"}, "lowest_mixture_of_other_formulas": [{"formula": "C", "share_of_atoms": 0.383}, {"formula": "C3H6N6", "space_group": "P2_1/c", "share_of_atoms": 0.248, "formation_energy_eV_per_atom": -0.23}, {"formula": "(NH4)2S", "space_group": "Fm-3m", "share_of_atoms": 0.198, "formation_energy_eV_per_atom": -0.377, "structure_is_from": "OQMD"}, {"formula": "NH3", "space_group": "P2_13", "share_of_atoms": 0.108, "formation_energy_eV_per_atom": -0.365, "structure_is_from": "the Materials Project"}, {"formula": "Co3S4", "space_group": "Fd-3m", "share_of_atoms": 0.063, "formation_energy_eV_per_atom": -0.559, "structure_is_from": "the Materials Project"}], "energy_above_that_mixture_meV_per_atom": 237}, "structure": {"cell": {"a": 21.742, "b": 7.47, "c": 11.004, "beta": 113.24}, "sites": [["Co", "4a", 0, 0, 0], ["C", "8f", 0.0662, 0.2974, 0.2216], ["C", "8f", 0.106, 0.0903, 0.8684], ["C", "8f", 0.1379, 0.1765, 0.6864], ["C", "8f", 0.1558, 0.1179, 0.8178], ["C", "8f", 0.188, 0.1931, 0.6387], ["C", "8f", 0.2232, 0.0871, 0.8998], ["C", "8f", 0.2276, 0.3877, 0.1484], ["C", "8f", 0.2456, 0.3368, 0.2795], ["N", "8f", 0.0468, 0.1869, 0.1391], ["N", "8f", 0.0656, 0.064, 0.9101], ["N", "8f", 0.071, 0.2163, 0.605], ["H", "8f", 0.0482, 0.2867, 0.655], ["H", "8f", 0.0684, 0.2902, 0.5249], ["H", "8f", 0.1743, 0.2381, 0.5376], ["H", "8f", 0.1755, 0.4086, 0.0849], ["H", "8f", 0.207, 0.319, 0.3176], ["H", "8f", 0.2359, 0.0459, 1.0012], ["S", "8f", 0.0934, 0.4491, 0.3362]], "relaxed_in": "r²SCAN+rVV10", "before_relaxation": {"source": "a measured one from the Crystallography Open Database", "space_group": "C2/c", "cell": {"a": 22.088, "b": 7.556, "c": 11.152, "beta": 113.56}, "sites": [["Co", "4a", 0, 0, 0], ["C", "8f", 0.0663, 0.2935, 0.2219], ["C", "8f", 0.1036, 0.0968, 0.865], ["C", "8f", 0.1367, 0.1763, 0.6852], ["C", "8f", 0.1539, 0.1204, 0.8147], ["C", "8f", 0.1862, 0.1895, 0.6389], ["C", "8f", 0.2198, 0.0875, 0.897], ["C", "8f", 0.2313, 0.3926, 0.1501], ["C", "8f", 0.2484, 0.3437, 0.279], ["N", "8f", 0.0471, 0.1837, 0.1425], ["N", "8f", 0.0647, 0.074, 0.9071], ["N", "8f", 0.07, 0.2151, 0.6019], ["H", "8f", 0.0522, 0.276, 0.642], ["H", "8f", 0.0672, 0.274, 0.528], ["H", "8f", 0.1753, 0.2215, 0.5503], ["H", "8f", 0.1864, 0.4125, 0.0942], ["H", "8f", 0.2149, 0.3326, 0.3119], ["H", "8f", 0.231, 0.0516, 0.9849], ["S", "8f", 0.0943, 0.4468, 0.3354]]}}, "measured": ["Measured at 113 K: a = 22.088 Å, b = 7.556 Å, c = 11.152 Å and β = 113.56° (Moitsheki et al., Acta Crystallographica E, 2005; COD 2207435). The relaxed volume is 3.8% smaller. In the measured cell, the relaxed fractional coordinates put every atom but H within 0.09 Å of its measured place, and every H within 0.24 Å. A measured place of H is often rough, above all where it was found with X-rays, which hardly see H and put it too near the atom that it is bonded to."], "notes_on_the_results": {"notes": ["Another state ties with parallel spins, which are shown by convention.", "The strongest bonds, judged by their lengths, form chains, and the shortest contact between those is H–H at 2.69 Å. Between atoms other than H it is C–C at 3.18 Å.", "Started from a learned potential's guess instead, DFT ends with 40 of the 74 atoms over 0.15 Å from the places that are given, by up to 0.25 Å for H, and with other spins. That is 51 meV lower for all 74 atoms together, though on another k-mesh.", "The formation energy is relative to ferromagnetic fcc Co (lower in r²SCAN+rVV10 than its usual form), graphite, N₂ molecules, H₂ molecules and orthorhombic S₈.", "The magnetic order is undecided, since the lowest states are too close to rank with confidence.", "The band gap is direct, at the zone-boundary point k = (1, 0, 0). Both edges of the gap belong to the minority spin. The conduction bands are as low at Γ, to within 0.01 eV. Here k is in the reciprocal axes of the conventional cell."]}, "run_times": {"relaxation_and_ground_state": ["The learned potential PET-OMat, first guess at the structure, which DFT may not use (74 atoms): 42 s on 4 vCPUs (AMD EPYC).", "r²SCAN+rVV10 single point, 30 runs: from 4 s (74 atoms, 9 k-points, light settings) to 72 s (148 atoms, 12 k-points, spin-polarised, light settings) on 16 vCPUs (AMD EPYC), summing to 12 min.", "r²SCAN+rVV10 relaxation, 11 runs (spin-polarised): from 16 s (74 atoms, 15 k-points, 2 steps) to 3.3 min (74 atoms, 36 k-points, 11 steps) on 16 vCPUs (AMD EPYC), summing to 13 min.", "r²SCAN+rVV10 single point with band energies, 2 runs (74 atoms, 64 k-points, spin-polarised): 89 s (bands at 25 k-points) and 2.0 min (bands at 39 k-points) on 16 vCPUs (AMD EPYC).", "Together these used 7.5 vCPU-hours."]}}